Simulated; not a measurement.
{"formula": "Ti3Pd4Sb4", "space_group": "I-42m", "property": "dielectric response", "method": {"name": "r²SCAN perturbation theory, at 0 K", "program": "dft", "known_error": "In our tests against measurements, in r²SCAN, electronic permittivities over 5, in transition metals' compounds, were typically 16% too high (12 crystals), and static ones from 20 to 40 were 16% off (20, mostly measured at room temperature)."}, "notes": ["In our tests on crystals that have gaps under 1.5 eV and no Pb or Bi, the electronic permittivity was up to 40% off.", "The indices and the reflectance, at normal incidence, hold well below the gap and above the vibrations, and the polarisability is by Clausius and Mossotti's relation. A single permittivity is a mean over directions, and the single index and the reflectance follow from the mean electronic permittivity. The principal indices are listed lowest first, and the birefringence is their spread.", "Tensors have x along a and y in the plane of a and b, and a Born tensor is that of the atom at its site's listed position, with a row for each direction of the field. An element's sites are numbered in the structure's order.", "The listed frequencies are harmonic, at Γ and transverse, with each degenerate set given once. Stability away from Γ wasn't calculated.", "The static permittivity is for a cell that keeps its shape, so it leaves out any part from a piezoelectric strain.", "The values leave out spin–orbit coupling."], "caution": "Some of these results are doubtful; see the notes after them.", "structure": {"cell": {"a": 6.179, "c": 12.173}, "sites": [["Ti", "2a", 0, 0, 0], ["Ti", "4d", 0, 0.5, 0.25], ["Pd", "8i", 0.2358, 0.2358, 0.1293], ["Sb", "4c", 0, 0.5, 0], ["Sb", "4e", 0, 0, 0.2635]], "relaxed_in": "r²SCAN", "starting_structure": "a calculated one from the Open Quantum Materials Database"}, "values": {"static_permittivity": 24.0, "electronic_permittivity": 20.2, "ionic_permittivity": 3.8, "refractive_index": 4.5, "principal_refractive_indices": [4.467, 4.511, 4.511], "birefringence": 0.044, "reflectance_below_the_gap": 0.405, "electronic_polarisability_Å3_per_formula_unit": 48.0, "static_permittivity_tensor": [[24.2, 0, 0], [0, 24.2, 0], [0, 0, 23.7]], "electronic_permittivity_tensor": [[20.3, 0, 0], [0, 20.3, 0], [0, 0, 20.0]], "born_charges_e": [{"site": "Ti1", "mean": 2.78, "tensor": [[3.04, 0, 0], [0, 3.04, 0], [0, 0, 2.25]]}, {"site": "Ti2", "mean": 2.58, "tensor": [[2.48, 0.45, 0], [-0.45, 2.48, 0], [0, 0, 2.78]]}, {"site": "Pd", "mean": -3.15, "tensor": [[-3.15, 0.21, 0.06], [0.21, -3.15, 0.06], [-0.43, -0.43, -3.15]]}, {"site": "Sb1", "mean": 0.97, "tensor": [[1.41, 0, 0], [0, 0.72, 0], [0, 0, 0.8]]}, {"site": "Sb2", "mean": 1.35, "tensor": [[1.23, 0.05, 0], [0.05, 1.23, 0], [0, 0, 1.6]]}], "infrared_active_frequencies_cm-1": [93, 100, 129, 134, 165, 167, 172, 190, 199, 229, 230, 241, 246, 249], "permittivity_that_each_adds": [0.0, 0.09, 0.0, 0.0, 0.14, 0.01, 0.08, 0.1, 0.36, 1.85, 1.01, 0.01, 0.04, 0.11], "other_optical_frequencies_cm-1": [96, 104, 147, 169, 197, 202, 233], "highest_polar_longitudinal_frequency_cm-1": 253}, "ground_state": {"method": "r²SCAN", "program": "dft", "energy_above_hull_meV_per_atom": 0, "magnetic_order": "none"}, "notes_on_the_results": {"notes": ["The k-mesh may be coarse for the vibrations. It wasn't refined further, since a small error in their forces would change the static permittivity by under 4%.", "The least direct gap is only 0.96 eV in r²SCAN, whose gaps are usually too narrow, so the electronic permittivity and the figures that grow with it may be too large. In our tests r²SCAN's ε∞ was 7% above measurement in GaAs, but 29% in Cu₂O, whose band edge has d states.", "Of the 3.80 that the ions add to the mean permittivity, 1.85 comes from the vibration at 229 cm⁻¹ (kinetic energy 70% Ti and 26% Pd), 1.01 from that at 230 cm⁻¹ (70% Ti and 25% Pd) and 0.36 from that at 199 cm⁻¹ (48% Sb and 46% Pd). The lowest vibration that adds 0.1 or more is at 165 cm⁻¹ (78% Pd, 12% Sb and 10% Ti), and adds 0.14. The polar vibrations' mean frequency, weighted by what each adds and taken over inverse squares, is 219 cm⁻¹. That leaves out those under 165 cm⁻¹, which together add only 0.10.", "The lowest optical vibration's kinetic energy is 62% Sb and 38% Pd, and the highest one's 75% Ti and 18% Sb.", "The remaining notes are on the crystal's structure and ground state.", "Without spin–orbit coupling, a narrow gap in r²SCAN of a compound of Sb, Te, Hg or Tl can be too wide as well as too narrow."]}, "run_times": {"this_property": ["r²SCAN DFPT Γ-point phonons, permittivity and Born charges with their ground state (11 atoms, 5×5×5 k-mesh, further k-points of its own for the field's response): 6 s on one H100 GPU."]}}